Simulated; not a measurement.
{"formula": "ZnPtSbO6", "space_group": "P-31c", "property": "plasma frequency and Fermi velocity", "method": {"name": "r²SCAN", "program": "The DFT code and BoltzTraP2 26.3.1", "known_error": "In our tests on 28 metals, its plasma frequencies missed the measured ones by 13% in the median and were mostly too high, most of all in the magnets Fe and FeSn, at 1.7 and 2.6 times the measured."}, "notes": ["BoltzTraP2 interpolated the bands from 357 irreducible k-points. The sums over the Fermi surface are at 300 K, without spin–orbit coupling. The plasma frequency is Drude's, unscreened. All electrons are taken to have one mean free path λ, which isn't calculated. Correlations that make electrons heavier are left out.", "These are the figures of the magnetic order that is given, and can change much with that order.", "The remaining notes are on the crystal's structure and ground state.", "Without a U, r²SCAN can turn an insulating oxide or halide with moments into a metal.", "r²SCAN can give a metal moments that are too large, or that the real one lacks, and can choose the wrong order."], "caution": "The crystal's structure or ground state is in some doubt; see the notes after the results.", "values": {"plasma_frequency_eV": 1.47, "rms_fermi_velocity_1e5_m_per_s": 1.7, "resistivity_times_mean_free_path_1e-16_ohm_m2": 41.0, "lowest_plasma_frequency_eV": 1.35, "highest_plasma_frequency_eV": 1.69, "resistivity_times_mean_free_path_along_best_axis_1e-16_ohm_m2": 32.2, "resistivity_times_mean_free_path_along_worst_axis_1e-16_ohm_m2": 47.5, "spin_polarisation_of_current_percent": -98}, "structure": {"cell": {"a": 5.179, "c": 8.751}, "sites": [["Zn", "2b", 0, 0, 0], ["Pt", "2c", "1/3", "2/3", 0.25], ["Sb", "2d", "2/3", "1/3", 0.25], ["O", "12i", 0.0022, 0.3493, 0.1299]], "relaxed_in": "r²SCAN", "starting_structure": "a calculated one from the Alexandria database"}, "ground_state": {"method": "r²SCAN", "program": "dft", "energy_above_hull_meV_per_atom": 104, "magnetic_order": "ferromagnetic"}, "notes_on_the_results": {"notes": ["The plasma frequency is 1.35 eV in the ab plane and 1.69 along c, with a root mean square of 1.47.", "The resistivity times λ is 47.5 × 10⁻¹⁶ Ω m² in the ab plane and 32.2 along c, with a harmonic mean of 41.0.", "The mean plasma frequency is 0.15 eV for the majority spin and 1.46 eV for the minority spin, which add in squares. In these sums the two spins have 0.02 and 0.30 states per eV and atom, with root-mean-square velocities of 0.66 and 1.76 × 10⁵ m/s. With one relaxation time, the current's spin polarisation is 98%, in favour of the minority spin.", "The remaining notes are on the crystal's structure and ground state.", "The Pt ions lie on a symmetry axis and, by a rough count from the net moment, may have their d level partly filled. Uniform strains that split it led to no clearly lower state, but no run started from a Jahn–Teller distortion that alternates from ion to ion. So r²SCAN could have missed a gap that needs such a distortion, or an order of the orbitals or charges.", "Spin–orbit coupling takes the ground state's density of states at the Fermi level from 0.34 to 0.55 per eV per atom. So large a change may come from a sharp peak, and is then unreliable.", "Spin–orbit coupling takes the ground state's largest spin moment from 0.24 to 0.13 μB."]}, "run_times": {"this_property": ["r²SCAN single point with band energies, 5 runs (18 atoms, 600 k-points, spin-polarised): from 17 s (bands at 62 k-points) to 49 s (bands at 320 k-points) on 16 vCPUs (AMD EPYC), summing to 2.9 min.", "BoltzTraP2, band interpolation and Boltzmann transport, 3 runs (18 atoms): from 3 s (11 bands, 62 irreducible k-points) to 6 s (11 bands, 357 irreducible k-points) on 4 vCPUs (AMD EPYC), summing to 13 s.", "Together these used 46 vCPU-minutes."]}}